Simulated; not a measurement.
{"formula": "Sc5Ru4Au", "space_group": "P4/mmm", "property": "relaxed structure and formation energy", "method": {"name": "r²SCAN", "program": "dft", "known_error": "On alloys and other crystals with few anions or none in our tests, it missed measured formation enthalpies by 0.05 eV per atom and volumes by 1.5% on average. Its competing phases and elements may have used one too. Put on one zero, their energies agreed within 0.13 meV per atom in nine of ten, but about one magnetic run in fifty ended in another state."}, "notes": ["A learned potential took the relaxation's first steps, and DFT finished it. No distortion of lower symmetry was looked for, except any that an order of spins or orbitals brings, so the crystal may be unstable against one.", "The values with spin–orbit coupling rest on a further run, with no atom moved. All the others leave it out.", "The hull is built from a list of measured and predicted phases of these elements, in the same method. Most of those were relaxed by a learned potential and then loosely by DFT, which in a few left the potential's cell as it was.", "In our tests the cohesive energies of 22 transition metals missed by 0.4 eV per atom on average, and a compound carries its elements' errors in proportion.", "The states at the Fermi level are averaged over about 0.1 eV.", "A label such as Sc1 counts that element's sites, in the structure's order.", "The formation energy is relative to hcp Sc (ferromagnetic in r²SCAN, unlike the real metal; the moments lower that metal by about 40 meV per Sc atom), hcp Ru and fcc Au.", "Our list of phases has no other structure of this formula, so none was compared."], "structure": {"cell": {"a": 3.232, "c": 16.122}, "sites": [["Sc", "1a", 0, 0, 0], ["Sc", "2g", 0, 0, 0.195], ["Sc", "2g", 0, 0, 0.3875], ["Ru", "2h", 0.5, 0.5, 0.0993], ["Ru", "2h", 0.5, 0.5, 0.2984], ["Au", "1d", 0.5, 0.5, 0.5]], "relaxed_in": "r²SCAN", "before_relaxation": {"source": "a calculated one from the Open Quantum Materials Database", "space_group": "P4/mmm", "cell": {"a": 3.242, "c": 16.213}, "sites": [["Sc", "1a", 0, 0, 0], ["Sc", "2g", 0, 0, 0.194], ["Sc", "2g", 0, 0, 0.3862], ["Ru", "2h", 0.5, 0.5, 0.0985], ["Ru", "2h", 0.5, 0.5, 0.2968], ["Au", "1d", 0.5, 0.5, 0.5]]}}, "values": {"formation_energy_eV_per_atom": -0.677, "energy_above_hull_meV_per_atom": 5, "cohesive_energy_eV_per_atom": 5.55, "band_gap_eV": 0.0, "states_at_fermi_level_per_eV_per_atom": 0.47, "unenhanced_sommerfeld_coefficient_mJ_per_K2_per_mol_of_atoms": 1.12, "density_g_per_cm3": 8.14, "volume_Å3_per_atom": 16.84, "magnetic_order": "none", "formation_energy_with_spin_orbit_eV_per_atom": -0.681, "band_gap_with_spin_orbit_eV": 0.0, "states_at_fermi_level_with_spin_orbit_per_eV_per_atom": 0.5, "dimensions_of_bonding": 3, "is_polar": false, "nearest_neighbours_Å": {"Sc–Ru": 2.7, "Sc–Au": 2.92}, "neighbours": {"Sc1": "8 Ru at 2.79 Å and 6 Sc (2 at 3.14 and 4 at 3.23 Å)", "Sc2": "8 Ru (4 at 2.76 and 4 at 2.83 Å) and 6 Sc (1 at 3.10, 1 at 3.14 and 4 at 3.23 Å)", "Sc3": "4 Ru at 2.70 Å, 4 Au at 2.92 Å and 6 Sc (1 at 3.10, 4 at 3.23 and 1 at 3.63 Å)", "Ru1": "8 Sc (4 at 2.76 and 4 at 2.79 Å) and 6 Ru (1 at 3.20, 1 at 3.21 and 4 at 3.23 Å)", "Ru2": "8 Sc (4 at 2.70 and 4 at 2.83 Å), 5 Ru (1 at 3.21 and 4 at 3.23 Å) and 1 Au at 3.25 Å", "Au": "8 Sc at 2.92 Å, 4 Au at 3.23 Å and 2 Ru at 3.25 Å"}, "lowest_mixture_of_other_formulas": [{"formula": "Sc6Ru5Au", "space_group": "Immm", "share_of_atoms": 0.8, "formation_energy_eV_per_atom": -0.665, "structure_is_from": "Alexandria"}, {"formula": "Sc3Ru2Au", "space_group": "P4/mmm", "share_of_atoms": 0.2, "formation_energy_eV_per_atom": -0.749, "structure_is_from": "OQMD"}], "energy_above_that_mixture_meV_per_atom": 5}, "notes_on_the_results": {"notes": ["The relaxed crystal is itself among the listed phases, one from OQMD.", "No lower state came from starting with parallel spins."]}, "run_times": {"relaxation_and_ground_state": ["The learned potential PET-MAD, first guess at the structure, which DFT may not use (10 atoms): 12 s on 4 vCPUs (AMD EPYC).", "r²SCAN single point, 5 runs (10 atoms): from 13 s (50 k-points, spin-polarised) to 25 s (512 k-points) on 4 vCPUs (AMD EPYC), summing to 93 s.", "r²SCAN relaxation (10 atoms, 256 k-points, 5 steps): 12 s on 16 vCPUs (AMD EPYC).", "r²SCAN single point with band energies (10 atoms, 288 k-points, bands at 145 k-points): 11 s on 16 vCPUs (AMD EPYC).", "r²SCAN single point with density of states (10 atoms, 162 k-points, 1,296-point k-mesh for the density of states): 19 s on 4 vCPUs (AMD EPYC).", "r²SCAN+SOC single point with density of states (10 atoms, 162 k-points, 1,296-point k-mesh for the density of states): 29 s on 16 vCPUs (AMD EPYC).", "Together these used 22 vCPU-minutes."]}}